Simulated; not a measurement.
{"formula": "RuZn7", "space_group": "Fm-3m", "property": "plasma frequency and Fermi velocity", "method": {"name": "r²SCAN", "program": "The DFT code and BoltzTraP2 26.3.1", "known_error": "In our tests on 28 metals, its plasma frequencies missed the measured ones by 13% in the median and were mostly too high, most of all in the magnets Fe and FeSn, at 1.7 and 2.6 times the measured."}, "notes": ["BoltzTraP2 interpolated the bands from 72 irreducible k-points. The sums over the Fermi surface are at 300 K, without spin–orbit coupling. The plasma frequency is Drude's, unscreened. All electrons are taken to have one mean free path λ, which isn't calculated. Correlations that make electrons heavier are left out.", "These are the figures of the magnetic order that is given, and can change much with that order."], "caution": "The crystal's structure or ground state is in some doubt; see the notes after the results.", "structure": {"cell": {"a": 7.603}, "sites": [["Ru", "4a", 0, 0, 0], ["Zn", "4b", 0.5, 0.5, 0.5], ["Zn", "24d", 0, 0.25, 0.25]], "relaxed_in": "r²SCAN", "starting_structure": "a calculated one from the Alexandria database"}, "values": {"plasma_frequency_eV": 5.04, "rms_fermi_velocity_1e5_m_per_s": 5.42, "resistivity_times_mean_free_path_1e-16_ohm_m2": 11.8, "spin_polarisation_of_current_percent": 12}, "ground_state": {"method": "r²SCAN", "program": "dft", "energy_above_hull_meV_per_atom": 57, "magnetic_order": "ferromagnetic", "kind_of_order_is_decided_in_this_method": false}, "notes_on_the_results": {"notes": ["The mean plasma frequency is 3.77 eV for the majority spin and 3.34 eV for the minority spin, which add in squares. In these sums the two spins have 0.24 and 0.22 states per eV and atom, with root-mean-square velocities of 5.61 and 5.21 × 10⁵ m/s. With one relaxation time, the current's spin polarisation is 12%, in favour of the majority spin.", "The remaining notes are on the crystal's structure and ground state.", "The magnetic order is undecided, since the lowest states are too close to rank with confidence. DFT often gives a metal weak moments that the real one lacks, so this one's may not be real."]}, "run_times": {"this_property": ["r²SCAN single point with band energies, 2 runs (8 atoms, 9×9×9 k-mesh, spin-polarised): 8 s (bands at 35 k-points) and 10 s (bands at 72 k-points) on 4 vCPUs (AMD EPYC).", "r²SCAN single point with band energies (8 atoms, 9×9×9 k-mesh, bands at 320 k-points, spin-polarised): 18 s on 16 vCPUs (AMD EPYC).", "BoltzTraP2, band interpolation and Boltzmann transport, 2 runs (8 atoms): 14 s (8 bands, 35 irreducible k-points) and 14 s (10 bands, 72 irreducible k-points) on 4 vCPUs (AMD EPYC).", "Together these used 7.9 vCPU-minutes."]}}